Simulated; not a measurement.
{"formula": "Nb4CuSi", "space_group": "P4/mcc", "property": "relaxed structure and formation energy", "method": {"name": "r²SCAN", "program": "dft", "known_error": "On alloys and other crystals with few anions or none in our tests, it missed measured formation enthalpies by 0.05 eV per atom and volumes by 1.5% on average. Its competing phases and elements may have used one too. Put on one zero, their energies agreed within 0.13 meV per atom in nine of ten, but about one magnetic run in fifty ended in another state."}, "notes": ["A learned potential took the relaxation's first steps, and DFT finished it. No distortion of lower symmetry was looked for, except any that an order of spins or orbitals brings, so the crystal may be unstable against one.", "The hull is built from a list of measured and predicted phases of these elements, in the same method. Most of those were relaxed by a learned potential and then loosely by DFT, which in a few left the potential's cell as it was.", "In our tests the cohesive energies of 22 transition metals missed by 0.4 eV per atom on average, and a compound carries its elements' errors in proportion.", "The states at the Fermi level are averaged over about 0.1 eV.", "The formation energy is relative to bcc Nb, fcc Cu and diamond Si.", "Our list of phases has no other structure of this formula, so none was compared."], "structure": {"cell": {"a": 6.21, "c": 5.029}, "sites": [["Nb", "8m", 0.1591, 0.3417, 0], ["Cu", "2a", 0, 0, 0.25], ["Si", "2c", 0.5, 0.5, 0.25]], "relaxed_in": "r²SCAN", "before_relaxation": {"source": "a calculated one from the Materials Project", "space_group": "P4/mcc", "cell": {"a": 6.231, "c": 5.079}, "sites": [["Nb", "8m", 0.1596, 0.3437, 0], ["Cu", "2a", 0, 0, 0.25], ["Si", "2c", 0.5, 0.5, 0.25]]}}, "values": {"formation_energy_eV_per_atom": -0.281, "energy_above_hull_meV_per_atom": 52, "cohesive_energy_eV_per_atom": 6.0, "band_gap_eV": 0.0, "states_at_fermi_level_per_eV_per_atom": 0.85, "unenhanced_sommerfeld_coefficient_mJ_per_K2_per_mol_of_atoms": 2.01, "density_g_per_cm3": 7.93, "volume_Å3_per_atom": 16.16, "magnetic_order": "none", "dimensions_of_bonding": 3, "is_polar": false, "nearest_neighbours_Å": {"Cu–Cu": 2.51, "Si–Si": 2.51, "Nb–Si": 2.65}, "neighbours": {"Nb": "2 Si at 2.65 Å, 2 Cu at 2.66 Å and 11 Nb at 2.79 to 3.31 Å", "Cu": "2 Cu at 2.51 Å and 8 Nb at 2.66 Å", "Si": "2 Si at 2.51 Å and 8 Nb at 2.65 Å"}, "lowest_mixture_of_other_formulas": [{"formula": "Nb5Si3", "space_group": "I4/mcm", "share_of_atoms": 0.444, "formation_energy_eV_per_atom": -0.738, "structure_is_from": "the Materials Project"}, {"formula": "Nb", "share_of_atoms": 0.306}, {"formula": "NbCu2", "space_group": "P6/mmm", "share_of_atoms": 0.25, "formation_energy_eV_per_atom": -0.02, "structure_is_by_analogy": true}], "energy_above_that_mixture_meV_per_atom": 52}, "notes_on_the_results": {"notes": ["The relaxed crystal is itself among the listed phases, one from the Materials Project, and the Materials Project or the COD lists a sample in its space group.", "No lower state came from starting with parallel or opposed spins."]}, "run_times": {"relaxation_and_ground_state": ["The learned potential PET-MAD, first guess at the structure, which DFT may not use (12 atoms): 14 s on 4 vCPUs (AMD EPYC).", "r²SCAN single point, 10 runs (12 atoms): from 9 s (160 k-points, light settings) to 26 s (160 k-points, spin-polarised, light settings) on 4 vCPUs (AMD EPYC), summing to 2.7 min.", "r²SCAN single point, 2 runs (24 atoms, 80 k-points, spin-polarised, light settings): 12 to 15 s each on 16 vCPUs (AMD EPYC).", "r²SCAN relaxation (12 atoms, 180 k-points, 5 steps): 8 s on 16 vCPUs (AMD EPYC).", "r²SCAN single point with band energies (12 atoms, 250 k-points, bands at 138 k-points): 10 s on 16 vCPUs (AMD EPYC).", "Together these used 24 vCPU-minutes."]}}